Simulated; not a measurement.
{"formula": "AuIn8Sn2", "space_group": "C2/m", "property": "Mössbauer parameters", "of": {"nucleus": "119Sn"}, "method": {"name": "r²SCAN", "program": "dft", "known_error": "In our tests its isomer shifts missed 27 measured ones by 0.12 mm/s on average, and its splittings were typically a quarter off, and too large for tin(II)."}, "notes": ["The parameters are for atoms at rest. Velocities are for the γ ray of 23.87 keV. The splitting has the sign of eQVzz, for the excited level's tabulated quadrupole moment Q of −132 mb (Stone, IAEA, INDC(NDS)-0833, 2021).", "The isomer shift is against CaSnO₃ or SnO₂, from the density at the nucleus by a straight line that is fitted to the measured shifts of 27 sites. How well it ranks similar crystals hasn't been tested.", "Spin–orbit coupling is left out, which can move the gradients at and beside Au, In and Sn. In our tests it moved some heavy elements' by next to nothing, and Bi's in Bi₂Se₃ by over half.", "The remaining notes are on the crystal's structure and ground state.", "r²SCAN puts grey tin, the reference for Sn, about 0.1 eV per atom too far below white tin, the metal (against the real difference in Mehl et al., arXiv:2010.07168). So a metal's formation energy can be about 0.1 eV too high for each Sn atom, as our fit to measured intermetallics also finds, with a wide scatter. That changes its energy above the hull only where elemental Sn is a competing phase."], "structure": {"cell": {"a": 17.361, "b": 5.166, "c": 6.716, "beta": 104.67}, "sites": [["Au", "2a", 0, 0, 0], ["In", "4i", 0.1137, 0, 0.7655], ["In", "4i", 0.1565, 0, 0.2863], ["In", "4i", 0.2969, 0, 0.9378], ["In", "4i", 0.5038, 0, 0.7712], ["Sn", "4i", 0.3462, 0, 0.4509]], "relaxed_in": "r²SCAN", "starting_structure": "a calculated one from the Alexandria database"}, "values": {"sites": {"Sn": {"isomer_shift_mm_per_s": 2.57, "quadrupole_splitting_mm_per_s": 0.45, "Vzz_1e21_V_per_m2": -5.12, "asymmetry": 0.65, "Vzz_axis": "towards a neighbouring In"}}}, "ground_state": {"method": "r²SCAN", "program": "dft", "energy_above_hull_meV_per_atom": 70, "magnetic_order": "none"}, "notes_on_the_results": {"notes": ["At Sn, a coarser mesh of k-points changes the quadrupole splitting by 0.03 mm/s.", "By Löwdin's projections, Sn's valence shell holds 1.47 s and 2.46 p electrons, of which the p orbital along the axis of Vzz holds 0.86 electrons, and the two across it 0.80 each on average. These counts move charge from anions to cations, so they compare only between sites with like neighbours, and to about 0.03 electron. In our tests an imbalance of under 0.2 electron followed the gradient poorly. In a few test crystals an s electron was worth about +3.6 mm/s of shift, and a p electron −0.4."]}, "run_times": {"this_property": ["r²SCAN single point with electric field gradients, 2 runs (11 atoms): 12 s (360 k-points) and 24 s (800 k-points) on 16 vCPUs (AMD EPYC).", "r²SCAN single point (11 atoms, 360 k-points): 24 s on 16 vCPUs (AMD EPYC).", "Together these used 16 vCPU-minutes."]}}